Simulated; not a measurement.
{"formula": "Nb7Au", "space_group": "P4/mmm", "property": "relaxed structure and formation energy", "method": {"name": "r²SCAN", "program": "our DFT code", "known_error": "On alloys and other crystals with few anions or none in our tests, it missed measured formation enthalpies by 0.05 eV per atom and volumes by 1.5% on average. Its competing phases and elements may have used one too. Put on one zero, their energies agreed within 0.13 meV per atom in nine of ten, but about one magnetic run in fifty ended in another state."}, "notes": ["A learned potential took the relaxation's first steps, and DFT finished it. No distortion of lower symmetry was looked for, except any that an order of spins or orbitals brings, so the crystal may be unstable against one.", "The values with spin–orbit coupling rest on a further run, with no atom moved. All the others leave it out. In our tests on six compounds, our DFT code and VASP differed by 0.01 eV per atom on average in the coupling's effect on the formation energy.", "The hull is built from a list of measured and predicted phases of these elements, in the same method. Most of those were relaxed by a learned potential and then loosely by DFT, which in a few left the potential's cell as it was.", "In our tests the cohesive energies of 22 transition metals missed by 0.4 eV per atom on average, and a compound carries its elements' errors in proportion.", "The states at the Fermi level are averaged over about 0.1 eV.", "A label such as Nb1 counts that element's sites, in the structure's order.", "The formation energy is relative to bcc Nb and fcc Au.", "Our list of phases has no other structure of this formula, so none was compared."], "structure": {"cell": {"a": 6.519, "c": 3.371}, "sites": [["Nb", "1a", 0, 0, 0], ["Nb", "2f", 0, 0.5, 0], ["Nb", "4k", 0.2443, 0.2443, 0.5], ["Au", "1c", 0.5, 0.5, 0]], "relaxed_in": "r²SCAN", "before_relaxation": {"source": "a guess, made by putting other elements into another crystal's structure, and relaxing or resizing it with learned potentials", "space_group": "P4/mmm", "cell": {"a": 6.529, "c": 3.386}, "sites": [["Nb", "1a", 0, 0, 0], ["Nb", "2f", 0, 0.5, 0], ["Nb", "4k", 0.2479, 0.2479, 0.5], ["Au", "1c", 0.5, 0.5, 0]]}}, "values": {"formation_energy_eV_per_atom": -0.079, "energy_above_hull_meV_per_atom": 0, "cohesive_energy_eV_per_atom": 6.14, "band_gap_eV": 0.0, "states_at_fermi_level_per_eV_per_atom": 0.84, "unenhanced_sommerfeld_coefficient_mJ_per_K2_per_mol_of_atoms": 1.99, "density_g_per_cm3": 9.82, "volume_Å3_per_atom": 17.91, "magnetic_order": "none", "formation_energy_with_spin_orbit_eV_per_atom": -0.092, "band_gap_with_spin_orbit_eV": 0.0, "states_at_fermi_level_with_spin_orbit_per_eV_per_atom": 0.84, "dimensions_of_bonding": 3, "is_polar": false, "nearest_neighbours_Å": {"Nb–Nb": 2.81, "Nb–Au": 2.9}, "neighbours": {"Nb1": "14 Nb (8 at 2.81, 4 at 3.26 and 2 at 3.37 Å)", "Nb2": "12 Nb (8 at 2.86, 2 at 3.26 and 2 at 3.37 Å) and 2 Au at 3.26 Å", "Nb3": "12 Nb at 2.81 to 3.37 Å and 2 Au at 2.90 Å", "Au": "12 Nb (8 at 2.90 and 4 at 3.26 Å) and 2 Au at 3.37 Å"}, "lowest_mixture_of_other_formulas": [{"formula": "Nb8Au", "space_group": "I4/mmm", "share_of_atoms": 0.818, "formation_energy_eV_per_atom": -0.067, "structure_is_by_analogy": true}, {"formula": "Nb13Au3", "space_group": "Pmmm", "share_of_atoms": 0.182, "formation_energy_eV_per_atom": -0.11, "structure_is_by_analogy": true}], "energy_above_that_mixture_meV_per_atom": -4}, "notes_on_the_results": {"notes": ["The relaxed crystal is itself among the listed phases, one built by analogy with a form of TaNb₆Au.", "No lower state came from starting with parallel or opposed spins."]}, "run_times": {"relaxation_and_ground_state": ["The learned potential PET-MAD, first guess at the structure, which DFT may not use (8 atoms): 16 s on 4 vCPUs (AMD EPYC).", "Our DFT code, r²SCAN single point, 12 runs: from 7 s (8 atoms, 216 k-points, light settings) to 39 s (16 atoms, 108 k-points, spin-polarised, light settings) on 4 vCPUs (AMD EPYC), summing to 3.0 min.", "Our DFT code, r²SCAN relaxation (8 atoms, 252 k-points, 6 steps): 16 s on 4 vCPUs (AMD EPYC).", "Our DFT code, r²SCAN relaxation (8 atoms, 648 k-points, 5 steps): 6 s on 16 vCPUs (AMD EPYC).", "Our DFT code, r²SCAN single point with band energies (8 atoms, 300 k-points, bands at 168 k-points): 17 s on 4 vCPUs (AMD EPYC).", "Our DFT code, r²SCAN single point with density of states (8 atoms, 225 k-points, 1,800-point k-mesh for the density of states): 11 s on 4 vCPUs (AMD EPYC).", "Our DFT code, r²SCAN+SOC single point with density of states (8 atoms, 225 k-points, 1,800-point k-mesh for the density of states): 20 s on 16 vCPUs (AMD EPYC).", "Together these used 23 vCPU-minutes."]}}